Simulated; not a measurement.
{"formula": "CaMgGe2O6", "space_group": "C2/c", "property": "doping limits", "method": {"name": "r²SCAN supercells of the charged native defects, at one k-point, corrected for their size, and set against HSE06's band edges", "program": "VASP 6.6.1, with our DFT code for the band edges and the permittivity, and pydefect 0.10.1 for the correction", "known_error": "Where two crystals' limits differed by 0.75 eV or more, the one with the lower value had reached the higher measured carrier density in 26 of 26 p-type pairs, mostly against three oxides, and 36 of 47 n-type ones, and in wide gaps the limits can be too hopeful by 0.7 eV or more."}, "notes": ["The limits are from vacancies of Ca, Mg, Ge and O; interstitial Ca, Mg, Ge and O; the antisites O on Ca, O on Mg, O on Ge, Ca on O, Mg on O, Ge on O, Ge on Ca, Ge on Mg, Ca on Ge and Mg on Ge. Net charges are in brackets, with any spin. With its electrons paired, each is taken at its usual charges, or, if it has none, at growing charges of both signs, up to one that is too great for it, and beyond 4 only as far as its ions' full charges lead. Unpaired electrons are tried where one of those states has a level for them. A listed state needn't be the defect's stable one anywhere in the gap, and at a high charge may include carriers that the host traps beside it. The supercell has 80 atoms, and its images lie 10.1 Å apart. There, at one mean-value k-point, away from Γ, VASP relaxed 151 defect structures with PBEsol, and then, with r²SCAN, each defect's best at each charge that it held. A relaxation stops, often at its first step in the second functional, once it is predicted to gain under 4 meV more in the first or 8 meV in the second, and that gain is counted. One that runs out of steps may have up to 50 meV left. The size correction (after Kumagai and Oba) uses a static permittivity of 8.4 to 9.5 by axis.", "A limit is the Fermi level at which the first of these native defects costs nothing, and says nothing of whether a dopant dissolves or is shallow.", "The remaining notes are on the crystal's structure and ground state.", "The gap in r²SCAN is typically 20 to 30% too narrow, by our tests."], "caution": "Some of these results are doubtful; see the notes after them.", "values": {"host_band_gap_eV": 5.17, "p_type_limit_above_valence_band_eV": 1.57, "n_type_limit_below_conduction_band_eV": 0.39, "growth_for_these_limits": "the best for each doping"}, "structure": {"cell": {"a": 10.124, "b": 8.95, "c": 5.432, "beta": 105.28}, "sites": [["Ca", "4e", 0, 0.1949, 0.25], ["Mg", "4e", 0, 0.5886, 0.25], ["Ge", "8f", 0.2156, 0.0991, 0.7727], ["O", "8f", 0.1081, 0.4089, 0.1333], ["O", "8f", 0.1355, 0.2633, 0.6591], ["O", "8f", 0.1411, 0.0286, 0.0144]], "relaxed_in": "r²SCAN", "starting_structure": "a calculated one from the Materials Cloud three-dimensional crystals database, as copied in the data set Massive Atomic Diversity"}, "ground_state": {"method": "r²SCAN", "program": "our DFT code", "energy_above_hull_meV_per_atom": 0, "magnetic_order": "none"}, "notes_on_the_results": {"notes": ["Aligned by the mean electrostatic potential, HSE06's valence-band top lies 0.80 eV below r²SCAN's, and its conduction-band bottom 0.31 eV above r²SCAN's, whose gap is 4.07 eV with the supercell's settings. The chemical potentials are bounded by the crystal's competing phases, calculated in our DFT code with r²SCAN at 0 K, and by O₂ at 1000 K and 1 bar, with free energies from CODATA and the NIST-JANAF tables. Any lower form of its own formula is ignored.", "p-type limit: 1.57 eV, counted from the valence-band top into the gap. With the Fermi level there, Ge on Mg (2+) costs nothing. This is in the growth that favours p-type doping most, with chemical potentials, counted from the elements at 0 K, of −5.79 eV for Ca, −4.97 eV for Mg, −3.64 eV for Ge and −1.10 eV for O, in equilibrium with O₂ gas at 1000 K and 1 bar, solid Mg₂GeO₄ from the Materials Project, solid Ca₂GeO₄ from the Materials Project and solid CaMgGeO₄ from the Materials Project.", "In that growth, with the Fermi level at the valence-band top, the formation energies, in the order in which the donors would pin it, are −3.14 eV for Ge on Mg (2+), −2.60 eV for the O vacancy (2+), −2.98 eV for Ca on O (4+), −2.63 eV for Mg on O (4+), −0.78 eV for Ge on Ca (2+), −1.47 eV for Ge on O (4+), −0.54 eV for interstitial Mg (2+), −0.48 eV for interstitial Ca (2+), −0.81 eV for interstitial Ge (4+), −0.83 eV for Ge on O (6+), −0.46 eV for Ge on O (5+, spin 1/2), 0.22 eV for Ca on O (3+, spin 1/2), 0.42 eV for Mg on O (3+, spin 1/2), 0.84 eV for interstitial Ge (3+, spin 1/2), 1.53 eV for Mg on O (2+), 0.84 eV for Ge on Mg (+, spin 1/2), 2.71 eV for Ge on O (3+, spin 1/2), 1.00 eV for Ge on Ca (+, spin 1/2), 2.15 eV for Ca on O (2+), 2.63 eV for interstitial Ge (2+), 3.93 eV for Ge on O (2+), 4.71 eV for O on Mg (2+, spin 1), 3.18 eV for interstitial Mg (+, spin 1/2), 5.44 eV for O on Ge (+, spin 1/2), 5.51 eV for O on Mg (+, spin 1/2) and 5.85 eV for interstitial Ge (+, spin 1/2). Where a defect costs more at a greater charge, by these energies it never takes that charge with the Fermi level in the gap. For a lower form of Ge on O (6+) there is only a rough estimate from PBEsol, by which it would pin the Fermi level later. Ge on Mg (2+) has 6 O at 1.89 to 1.96 Å, where Mg had 6 O at 2.06 to 2.13 Å.", "n-type limit: 0.39 eV, counted from the conduction-band bottom into the gap. With the Fermi level there, the Ca vacancy (2−) costs nothing. This is in the growth that favours n-type doping most, with chemical potentials, counted from the elements at 0 K, of −3.97 eV for Ca, −3.14 eV for Mg, 0.00 eV for Ge and −2.92 eV for O, in equilibrium with elemental Ge, solid Mg₂GeO₄ from the Materials Project, solid Ca₂GeO₄ from the Materials Project and solid CaMgGeO₄ from the Materials Project.", "In that growth, with the Fermi level at the conduction-band bottom, the formation energies, in the order in which the acceptors would pin it, are −0.78 eV for the Ca vacancy (2−), −0.56 eV for Mg on Ge (2−), 0.07 eV for O on Ca (4−), 0.12 eV for interstitial O (2−), 0.67 eV for the Ge vacancy (4−), 0.43 eV for the Mg vacancy (2−), 1.26 eV for O on Mg (4−), 0.94 eV for Ca on Ge (2−), 1.77 eV for O on Ca (3−, spin 1/2), 2.46 eV for the Ge vacancy (3−, spin 1/2), 2.80 eV for O on Mg (3−, spin 1/2), 6.36 eV for O on Ge (6−), 5.14 eV for O on Ge (4−), 6.16 eV for Mg on O (4−), 3.10 eV for Ge on O (2−), 6.37 eV for Ge on O (4−), 5.67 eV for O on Ge (3−, spin 1/2), 4.01 eV for O on Ca (2−), 2.05 eV for Mg on Ge (−, spin 1/2), 6.46 eV for Ge on O (3−, spin 1/2), 4.43 eV for O on Mg (2−), 2.28 eV for interstitial O (−, spin 1/2), 5.11 eV for Mg on O (2−), 2.88 eV for the Ca vacancy (−, spin 1/2), 6.53 eV for Ca on O (2−), 6.94 eV for O on Ge (2−), 3.82 eV for Ca on Ge (−, spin 1/2), 3.87 eV for Ge on O (−, spin 1/2), 4.69 eV for the Mg vacancy (−, spin 1/2), 5.60 eV for Mg on O (−, spin 1/2), 6.71 eV for O on Ca (−, spin 1/2), 7.23 eV for Ca on O (−, spin 1/2), 7.83 eV for O on Mg (−, spin 1/2) and 8.74 eV for O on Ge (−, spin 1/2). Where a defect costs more at a greater charge, by these energies it never takes that charge with the Fermi level in the gap. For a lower form of Ca on O (2−), Ca on O (4−) and a lower form of Mg on O (4−) there is only a rough estimate from PBEsol, by which each would pin the Fermi level later. Around the Ca vacancy (2−), its 8 nearest O (at first 2.36 to 2.65 Å away) move by 0.1 to 0.4 Å outwards.", "HSE06 often falls short in a gap this wide. DD-RSH-CAM, a hybrid whose exact exchange follows the crystal's screening in r²SCAN, puts the band edges 7.2 eV apart, by our DFT code and without spin–orbit coupling. In oxides that is often 0.5 eV or more too wide. With its edges in place of HSE06's, the same defects would give a p-type limit of 2.98 eV and an n-type limit of 0.96 eV. In our tests on four oxides and nitrides, published n-type limits lay within about 0.2 eV of DD-RSH-CAM's, and three p-type ones between the two hybrids'.", "O on Ca (2+), O on Ca (+), O on Mg (4+), O on Mg (3+) and O on Ge (2+) are left out, since each doesn't hold that charge here, and takes electrons from the valence band or from distant atoms. O on Ge (5−) and Mg on O (3−) are left out, since each doesn't hold that charge here, and gives electrons to the conduction band or to distant atoms. Whether a defect holds a charge was tested only in PBEsol or r²SCAN, so a state that is left out might be held with the Fermi level between r²SCAN's band edge and HSE06's. A hole or an electron in a wide orbital that is made of a band's own states is taken to move with that band's edge from r²SCAN to HSE06. The formation energies above include that change, which is 0.80 eV for the Mg vacancy (−, spin 1/2)."]}, "run_times": {"this_property": ["Our DFT code, r²SCAN single point (20 atoms, 48 k-points): 13 s on 4 vCPUs (AMD EPYC).", "Our DFT code, HSE06 single point with band energies (20 atoms, 30 k-points, bands at 1 k-point): 58 s on 16 vCPUs (AMD EPYC).", "Our DFT code, r²SCAN single point with band energies (20 atoms, 90 k-points, bands at 4 k-points): 18 s on 4 vCPUs (AMD EPYC).", "Our DFT code, r²SCAN DFPT Γ-point phonons, permittivity and Born charges with their ground state (20 atoms, 48 k-points, further k-points of its own for the field's response): 53 s on 16 vCPUs (Intel Xeon).", "pydefect, finite-size charge corrections, 212 runs: 1 to 3 s each on 4 vCPUs, summing to 7.4 min.", "Our DFT code, r²SCAN DFPT permittivity and Born charges with their ground state (20 atoms, 48 k-points, further k-points of its own for the field's response): 20 s on 16 vCPUs (AMD EPYC).", "Our DFT code, RPA@r²SCAN dielectric matrix at one q-point with its ground state (20 atoms, 2 k-points, 990 empty bands, 150 eV screening cutoff): 21 s on 16 vCPUs (AMD EPYC).", "Our DFT code, DD-RSH-CAM single point (20 atoms, 30 k-points): 63 s on 16 vCPUs (AMD EPYC).", "Our DFT code, DD-RSH-CAM's screened stand-in single point with band energies (20 atoms, 30 k-points, bands at 1 k-point): 75 s on 16 vCPUs (AMD EPYC).", "Its runs, timed or not, include those on the perfect crystal, and any on an element, but not those behind its hull of competing phases."]}}